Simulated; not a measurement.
{"formula": "CuAlS2", "space_group": "P-4m2", "property": "point defect", "of": {"defect": "interstitial Cu"}, "method": {"name": "r²SCAN supercell at one k-point, searched from several starting structures in PBEsol, corrected for its size, and set against HSE06's band edges", "program": "VASP 6.6.1, with our DFT code for the band edges and the permittivity, and pydefect 0.10.1 for the correction"}, "notes": ["Charges from +3 to −1 were calculated, in a supercell of 48 atoms whose images lie 9.9 Å apart. There, at one mean-value k-point, away from Γ, VASP relaxed ten defect structures with PBEsol, and then, with r²SCAN, the best at each charge that the defect held. A relaxation stops, often at its first step in the second functional, once it is predicted to gain under 4 meV more in the first or 8 meV in the second, and that gain is counted. One that runs out of steps may have up to 50 meV left. The size correction (after Kumagai and Oba) uses a static permittivity of 7.7 to 8.2 by axis.", "Where Cu has a partly filled d or f shell, its levels are less sure, since r²SCAN misplaces such a shell.", "Only its likeliest places were calculated, so a lower one may have been missed. Only the nearest neighbours are listed, so longer bonds may be left out. HSE06 often makes so wide a gap too narrow, by a few tenths of an eV or, in the widest, by over 2 eV, so levels may lie further from one edge or both than is given, and one just inside the true gap may be missed. The edges' error also passes into the formation energies of charged states, and of those with a shallow or localised carrier.", "The remaining notes are on the crystal's structure and ground state.", "r²SCAN puts Cu's and Ag's filled d levels too high, so such a compound's gap is typically 0.6 to 1.1 eV too narrow, and can close."], "caution": "Some of these results are doubtful; see the notes after them.", "structure": {"cell": {"a": 3.709, "c": 5.326}, "sites": [["Cu", "1a", 0, 0, 0], ["Al", "1c", 0.5, 0.5, 0.5], ["S", "2g", 0, 0.5, 0.2529]], "relaxed_in": "r²SCAN", "starting_structure": "a calculated one from the Open Quantum Materials Database"}, "values": {"host_band_gap_eV": 2.76, "stable_charges": null, "transition_levels": [{"charges": "+1/0", "above_valence_band_eV": null, "below_conduction_band_eV": null}, {"charges": "0/-1", "above_valence_band_eV": null, "below_conduction_band_eV": null}], "formation_energy_with_fermi_level_at_valence_band_top_eV": {"+1": 0.68, "0": null, "-1": 5.23}, "formation_energy_with_fermi_level_in_mid_gap_eV": null, "growth_for_these_energies": {"favours_the_defect": "most", "chemical_potentials_from_elements_at_0_K_eV": {"Cu": 0.0}, "in_equilibrium_with": ["elemental Cu"]}, "opposite_growth": {"chemical_potentials_from_elements_at_0_K_eV": {"Cu": -0.67}, "in_equilibrium_with": ["elemental S", "solid CuAl₅S₈ from the Materials Project"], "adds_to_formation_energy_eV": 0.67}, "unpaired_electrons": {"+1": 0, "0": 1, "-1": 0}}, "ground_state": {"method": "r²SCAN", "program": "our DFT code", "energy_above_hull_meV_per_atom": 13, "magnetic_order": "none"}, "notes_on_the_results": {"notes": ["Aligned by the mean electrostatic potential, HSE06's valence-band top lies 0.79 eV below r²SCAN's, and its conduction-band bottom level with r²SCAN's, whose gap is 1.97 eV with the supercell's settings. Unless it is said below, a deep level stays put while those edges move, so its depth changes by that edge's shift.", "The charges' crossing (+1/−1) lies 2.28 eV above the valence-band top.", "At a charge of +1, it has 4 S at 2.36 Å, 4 Cu at 2.58 Å and 2 Al at 2.82 Å. At a charge of −1, it has 2 S at 2.20 Å, 2 Cu at 2.35 to 2.39 Å and 2 Al at 2.40 Å, and 2 Cu atoms have moved 1.1 Å off their sites. At a charge of 0 the defect has the localised electron. 25% of its orbital is on one Cu, with 20% in all on two S and 8% on one Al nearby. The Cu's 4 bonds to S, of 2.36 Å, lengthen by between 0.03 and 0.28 Å.", "The following capture's numbers are only for information, and aren't settled, since the energy of one of its two charges isn't. At a charge of 0 the defect can capture a hole from the valence-band top, which frees 2.14 eV. The atoms then move, by 4.6 amu^½ Å in mass-weighted distance, and give 1.10 eV to phonons, so the emission peaks at 1.04 eV. Of that relaxation, 0.10 eV is the correction for the cell's size, mostly for the ions' polarisation beyond it. The motion and its forces are only those within the cell. By the forces that set off that motion, the phonons' mean energy is 33 meV, and so the Huang–Rhys factor is 33. That makes the band 0.45 eV wide at half its height in the cold, and 0.60 eV at 300 K. The two states' parabolas cross 0.25 eV up, which is the classical barrier to capture without light. Any error in HSE06's gap passes into these energies.", "At a charge of 0 the electron is loosely trapped. In our tests such ones came out up to 1.1 eV deeper than in HSE06, so that charge's energy and levels aren't settled. That charge may be the lowest in mid-gap, so the energy there isn't settled.", "These numbers aren't settled, and are only for information. The charges that came out stable are +1, 0 and −1. With the Fermi level at the valence-band top, the formation energy came out at 2.82 eV at a charge of 0. A localised carrier's energy is from an orbital of the distorted cell without it, and moves with its band edge from r²SCAN to HSE06. Counted from the valence-band top, the runs put the level (+1/0) at 2.14 eV and the level (0/−1) at 2.41 eV. In mid-gap the formation energy came out at 2.05 eV.", "The remaining notes are on the crystal's structure and ground state.", "The crystal lies 13 meV per atom above another structure of this formula, a measured one (COD 9009930) in space group I-42d."], "on_the_method": {"known_error": "This sort of defect wasn't checked systematically, but donors' levels deeper than 0.1 eV were 0.4 eV from measured ones on average, and anion vacancies' 0.6 eV; formation energies were 0.5 eV off for Schottky and Frenkel pairs, nearly all in halides, and a like calculation of neutral oxygen vacancies was 0.8 eV off."}}, "run_times": {"this_property": ["Our DFT code, r²SCAN single point (4 atoms, 108 k-points): 5 s on 4 vCPUs (AMD EPYC).", "Our DFT code, HSE06 single point with band energies (4 atoms, 108 k-points, bands at 1 k-point): 11 s on 16 vCPUs (AMD EPYC).", "Our DFT code, r²SCAN single point with band energies (4 atoms, 256 k-points, bands at 4 k-points): 6 s on 4 vCPUs (AMD EPYC).", "Our DFT code, r²SCAN DFPT Γ-point phonons, permittivity and Born charges with their ground state (4 atoms, 192 k-points, further k-points of its own for the field's response): 41 s on 4 vCPUs (AMD EPYC).", "pydefect, finite-size charge corrections, 13 runs: 2 s each on 4 vCPUs, summing to 26 s.", "Its runs, timed or not, include those on the perfect crystal, and any on an element, but not those behind its hull of competing phases."]}}